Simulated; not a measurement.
{"formula": "CuGa5Se8", "space_group": "P-42m", "property": "phonon spectrum", "method": {"name": "harmonic phonons by finite displacements in r²SCAN", "program": "The DFT code for the forces and phonopy 4.13 for the interpolation, with our own scripts for the force constants and sums", "known_error": "In our tests of r²SCAN on insulators without moments, the highest optical frequency at Γ, without any longitudinal shift, was typically 1.3% from the measured one (91 crystals) and the entropy at 298 K 1.2% (62), with nine in ten within about 6 and 4%, but one soft polar mode was 30% too low."}, "notes": ["The force constants are from frozen waves at 6 distinct wavevectors, on a superlattice that is at least 10 Å across.", "The LO–TO splitting is from Born charges and ε∞ found by perturbation theory with r²SCAN.", "The sums over the modes are given whether or not the crystal survives to each temperature, and leave out anharmonicity and thermal expansion.", "An instability between the calculated wavevectors could be missed, as could a weak one to a uniform strain.", "The Debye temperature is that of a Debye spectrum with the same mean frequency, and can lie far from the usual one, which rests on the sound waves.", "The dispersion's lines are in the reciprocal axes of the conventional cell, and run from Γ up to the wave that doubles the primitive cell. A point with * is interpolated, which is least sure for the lowest branches, and can make a real mode imaginary. At ζ = 0 the longitudinal modes have their shift for that direction.", "The remaining notes are on the crystal's structure and ground state.", "r²SCAN puts Cu's and Ag's filled d levels too high, so such a compound's gap is typically 0.6 to 1.1 eV too narrow, and can close."], "values": {"has_imaginary_modes": false, "highest_frequency_cm-1": 286, "optical_frequencies_at_gamma_cm-1": [57, 57, 62, 62, 80, 81, 82, 82, 84, 93, 102, 102, 109, 109, 123, 141, 150, 173, 173, 176, 182, 187, 194, 194, 198, 201, 210, 210, 236, 239, 244, 244, 248, 248, 248, 258, 258, 269, 286], "frequencies_at_zone_boundary_cm-1": {"Z": [33, 33, 38, 38, 48, 55, 67, 67, 83, 83, 86, 87, 89, 103, 103, 107, 107, 123, 145, 153, 173, 173, 179, 183, 185, 195, 195, 196, 199, 210, 210, 242, 244, 244, 244, 245, 252, 252, 254, 254, 286, 286], "M": [48, 48, 49, 53, 53, 57, 62, 66, 69, 76, 78, 78, 88, 88, 108, 110, 114, 134, 162, 162, 177, 179, 179, 187, 190, 193, 198, 198, 198, 203, 221, 233, 240, 240, 247, 250, 252, 255, 255, 258, 268, 268], "A": [49, 49, 53, 57, 59, 59, 60, 65, 73, 79, 79, 82, 82, 82, 100, 104, 115, 143, 163, 163, 171, 182, 182, 188, 189, 193, 194, 194, 198, 203, 222, 233, 240, 240, 247, 250, 251, 256, 256, 258, 268, 268], "R": [51, 52, 64, 67, 73, 76, 76, 76, 88, 90, 91, 97, 98, 102, 104, 104, 112, 126, 143, 153, 157, 158, 177, 179, 182, 184, 191, 201, 203, 222, 224, 224, 237, 239, 240, 248, 250, 252, 258, 266, 269, 270], "X": [57, 58, 60, 62, 66, 66, 75, 83, 83, 94, 94, 94, 101, 102, 108, 108, 108, 124, 144, 153, 159, 163, 171, 181, 182, 184, 191, 202, 202, 222, 223, 224, 237, 240, 242, 246, 250, 255, 258, 259, 270, 276]}, "dispersion_cm-1": {"(ζ, 0, 0)": {"ζ = 0": [0, 0, 0, 57, 57, 62, 63, 80, 81, 82, 83, 84, 93, 102, 102, 109, 109, 123, 141, 150, 173, 175, 176, 182, 187, 194, 198, 201, 203, 210, 210, 236, 239, 244, 244, 248, 248, 258, 258, 269, 275, 286], "ζ = 1/4*": [35, 40, 52, 58, 63, 69, 77, 78, 83, 83, 86, 88, 96, 99, 105, 107, 107, 124, 141, 152, 166, 171, 180, 181, 182, 186, 195, 198, 207, 213, 221, 229, 234, 238, 250, 251, 253, 256, 259, 264, 271, 276], "ζ = 1/2": [57, 58, 60, 62, 66, 66, 75, 83, 83, 94, 94, 94, 101, 102, 108, 108, 108, 124, 144, 153, 159, 163, 171, 181, 182, 184, 191, 202, 202, 222, 223, 224, 237, 240, 242, 246, 250, 255, 258, 259, 270, 276]}, "(ζ, ζ, 0)": {"ζ = 0": [0, 0, 0, 57, 57, 62, 63, 80, 81, 82, 83, 84, 93, 102, 102, 109, 109, 123, 141, 150, 173, 175, 176, 182, 187, 194, 198, 201, 203, 210, 210, 236, 239, 244, 244, 248, 248, 258, 258, 269, 275, 286], "ζ = 1/4*": [36, 53, 59, 59, 61, 66, 73, 75, 82, 83, 83, 91, 94, 99, 100, 103, 112, 128, 147, 159, 166, 168, 174, 184, 185, 186, 192, 197, 211, 213, 218, 232, 236, 241, 249, 250, 254, 255, 256, 262, 264, 275], "ζ = 1/2": [48, 48, 49, 53, 53, 57, 62, 66, 69, 76, 78, 78, 88, 88, 108, 110, 114, 134, 162, 162, 177, 179, 179, 187, 190, 193, 198, 198, 198, 203, 221, 233, 240, 240, 247, 250, 252, 255, 255, 258, 268, 268]}, "(0, 0, ζ)": {"ζ = 0": [0, 0, 0, 57, 57, 62, 62, 80, 82, 82, 82, 84, 93, 102, 102, 109, 109, 126, 141, 151, 173, 173, 176, 182, 187, 194, 194, 198, 201, 210, 210, 239, 244, 244, 244, 248, 248, 248, 258, 258, 285, 286], "ζ = 1/4*": [19, 19, 26, 50, 50, 66, 66, 71, 82, 83, 83, 88, 91, 102, 102, 108, 108, 124, 143, 152, 173, 173, 177, 183, 186, 195, 195, 197, 200, 210, 210, 240, 244, 244, 244, 247, 249, 249, 256, 256, 285, 286], "ζ = 1/2": [33, 33, 38, 38, 48, 55, 67, 67, 83, 83, 86, 87, 89, 103, 103, 107, 107, 123, 145, 153, 173, 173, 179, 183, 185, 195, 195, 196, 199, 210, 210, 242, 244, 244, 244, 245, 252, 252, 254, 254, 286, 286]}}, "density_of_states": {"bin_width_cm-1": 20, "percent_of_modes": [0, 1, 7, 12, 12, 8, 2, 4, 7, 12, 6, 7, 15, 6, 0]}, "mean_frequency_cm-1": 158, "mean_frequency_by_element_cm-1": {"Cu": 119, "Ga": 173, "Se": 153}, "debye_temperature_of_the_mean_frequency_K": 303, "widest_gap_cm-1": 8, "branch_groups": [{"branches": 17, "range_cm-1": [0, 115], "kinetic_energy_percent": {"Se": 56, "Ga": 35}}, {"branches": 25, "range_cm-1": [123, 286], "kinetic_energy_percent": {"Se": 58, "Ga": 36}}], "zero_point_energy_meV_per_atom": 29.4, "vibrational_free_energy_meV_per_atom": {"50 K": 29, "100 K": 24, "200 K": 3, "298 K": -29, "600 K": -171, "1000 K": -418}, "vibrational_entropy_J_per_K_mol_atoms": {"50 K": 4.7, "100 K": 13.2, "200 K": 26.7, "298 K": 35.9, "600 K": 52.8, "1000 K": 65.4}, "isochoric_heat_capacity_J_per_K_mol_atoms": {"50 K": 8.3, "100 K": 16.3, "200 K": 22.0, "298 K": 23.6, "600 K": 24.6, "1000 K": 24.8}, "isochoric_specific_heat_at_298_K_J_per_g_K": 0.316, "mean_on_site_force_constant_N_per_m": {"Cu": 64, "Ga": 149, "Se": 132}, "rms_displacement_along_one_axis_at_298_K_Å": {"Cu": 0.132, "Ga": 0.101, "Se": 0.1}, "rms_displacement_along_one_axis_at_0_K_Å": {"Cu": 0.054, "Ga": 0.044, "Se": 0.043}, "rms_displacement_by_axis_at_298_K_Å": {"Cu": {"c": 0.125, "perpendicular to c": 0.135}, "Ga": {"c": 0.103, "perpendicular to c": 0.1}, "Se": {"c": 0.098, "perpendicular to c": 0.101}}}, "structure": {"cell": {"a": 5.467, "c": 11.195}, "sites": [["Cu", "1a", 0, 0, 0], ["Ga", "1b", 0.5, 0.5, 0.5], ["Ga", "4m", 0, 0.5, 0.2455], ["Se", "4n", 0.2351, 0.2351, 0.3837], ["Se", "4n", 0.2592, 0.2592, 0.8802]], "relaxed_in": "r²SCAN", "starting_structure": "a calculated one from the Materials Project"}, "ground_state": {"method": "r²SCAN", "program": "dft", "energy_above_hull_meV_per_atom": 2, "magnetic_order": "none"}, "notes_on_the_results": {"notes": ["The optical frequencies at Γ are without the shift of the longitudinal modes, which takes none above the highest.", "The zone's boundary is listed only where a wave doubles the cell. The softest mode there has 58% of its kinetic energy on Se and 39% on Ga, and moves the atoms mostly perpendicular to c."]}, "run_times": {"this_property": ["r²SCAN single point (14 atoms, 256 k-points): 65 s on 4 vCPUs (AMD EPYC).", "r²SCAN single point, 57 runs: from 33 s (14 atoms, 256 k-points) to 2.2 min (28 atoms, 128 k-points) on 16 vCPUs (AMD EPYC), summing to 70 min.", "r²SCAN DFPT permittivity and Born charges with their ground state (14 atoms, 64 k-points, 216-point k-mesh for the density and further k-points of its own for the field's response): 5.8 min on 4 vCPUs (Intel Xeon 6975P-C).", "phonopy, phonon spectrum and thermal properties from given force constants (14 atoms): 2 s on 4 vCPUs (AMD EPYC).", "phonopy, phonon density of states from given force constants (14 atoms): 2 s on 4 vCPUs (AMD EPYC).", "phonopy, phonon dispersion from given force constants (14 atoms): 2 s on 4 vCPUs (AMD EPYC).", "Together these used 19 vCPU-hours."]}}